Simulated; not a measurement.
{"formula": "Y2AlF9", "space_group": "P-3m1", "property": "band gap under pressure", "method": {"name": "r²SCAN, from cells of slightly less and more volume with the shape and atoms relaxed, at 0 K", "program": "dft", "known_error": "In our tests of r²SCAN on nine mostly stiff crystals without moments, the gap's dE/d ln V was on average 1.0 eV from the measured one and its dE/dP 7 meV per GPa, though a soft crystal's error per GPa can be many times that."}, "notes": ["The remaining notes are on the crystal's structure and ground state.", "The gap of a halide in r²SCAN is typically 25 to 35% too narrow, by our tests."], "structure": {"cell": {"a": 5.77, "c": 7.152}, "sites": [["Y", "2d", "1/3", "2/3", 0.309], ["Al", "1a", 0, 0, 0], ["F", "3f", 0.5, 0, 0.5], ["F", "6i", 0.1487, 0.8513, 0.1445]], "relaxed_in": "r²SCAN", "starting_structure": "a calculated one, made by putting other elements into a structure from the Materials Project or the Crystallography Open Database and relaxing it with the learned potential PET-OMat"}, "values": {"gap_slope_with_pressure_meV_per_GPa": 32.0, "gap_slope_with_log_volume_eV": -2.91, "least_direct_gap_slope_with_log_volume_eV": -3.69, "hydrostatic_bulk_modulus_GPa": 91.0}, "ground_state": {"method": "r²SCAN", "program": "dft", "energy_above_hull_meV_per_atom": 73, "band_gap_eV": 8.02, "magnetic_order": "none"}, "notes_on_the_results": {"notes": ["With 2% less and more volume (steps of 0.02 in ln V), and the shape and atoms relaxed, the pressure changes by +1.90 and −1.74 GPa, which is a bulk modulus of 91.0 GPa. Each 1% of volume changes a by 0.34% and c by 0.33%.", "The r²SCAN gap changes by +56 meV when squeezed and by −60 meV when stretched, so dE/d ln V is −2.91 eV and dE/dP is 32.0 meV per GPa.", "The least direct gap changes by +73 meV when squeezed and by −75 meV when stretched, so its dE/d ln V is −3.69 eV and its dE/dP is 40.5 meV per GPa.", "The remaining notes are on the crystal's structure and ground state.", "The crystal's relaxation began in space group P321 with 12 atoms in the primitive cell, and ended within 0.03 Å of the higher symmetry of space group P-3m1."]}, "run_times": {"this_property": ["r²SCAN relaxation in a fixed cell, 5 runs (12 atoms, 243 k-points): from 8 s (1 step) to 18 s (4 steps) on 16 vCPUs (AMD EPYC), summing to 66 s.", "r²SCAN single point with band energies, 3 runs (12 atoms, 4×4×4 k-mesh, bands at 36 k-points): 10 to 12 s each on 4 vCPUs (AMD EPYC), summing to 32 s.", "Together these used 20 vCPU-minutes."]}}